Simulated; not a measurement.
{"formula": "LiEuTbS3", "space_group": "C2/m", "property": "relaxed structure and formation energy", "method": {"name": "r²SCAN", "program": "our DFT code", "known_error": "On compounds of trivalent lanthanides with 4f in the core in our tests, it missed measured volumes by 1.5% and five formation enthalpies by 0.1 eV per atom on average. Its competing phases and elements may have used any of our builds. Put on one zero, their energies agreed within 0.13 meV per atom in nine of ten, but about one magnetic run in fifty ended in another state."}, "notes": ["A learned potential took the relaxation's first steps, and DFT finished it. No distortion of lower symmetry was looked for, except any that an order of spins or orbitals brings, so the crystal may be unstable against one.", "The hull is built from a list of measured and predicted phases of these elements, in the same method. Most of those were relaxed by a learned potential and then loosely by DFT, which in a few left the potential's cell as it was.", "A label such as S1 counts that element's sites, in the structure's order.", "Our list of phases has no other structure of this formula, so none was compared.", "Tb is calculated as trivalent, with its 4f electrons held in the core, so their moment and levels are left out. Its PAW file is pslibrary's, regenerated with an added f projector that was set by agreement with VASP.", "r²SCAN can choose the wrong magnetic order in a metal."], "caution": "Some of these results are doubtful; see the notes after them.", "structure": {"cell": {"a": 16.884, "b": 3.926, "c": 8.204, "beta": 104.26}, "sites": [["Li", "4i", -0.0007, 0, 0.6982], ["Eu", "4i", 0.366, 0, 0.9338], ["Tb", "4i", 0.3337, 0, 0.4086], ["S", "2a", 0, 0, 0], ["S", "2d", 0, 0.5, 0.5], ["S", "4i", 0.1663, 0, 0.3541], ["S", "4i", 0.1758, 0, 0.824]], "relaxed_in": "r²SCAN", "before_relaxation": {"source": "a calculated one from the Open Quantum Materials Database", "space_group": "C2/m", "cell": {"a": 16.86, "b": 3.922, "c": 8.199, "beta": 104.48}, "sites": [["Li", "4i", 0.0021, 0, 0.7013], ["Eu", "4i", 0.3678, 0, 0.9355], ["Tb", "4i", 0.3337, 0, 0.4089], ["S", "2a", 0, 0, 0], ["S", "2d", 0, 0.5, 0.5], ["S", "4i", 0.1658, 0, 0.3527], ["S", "4i", 0.176, 0, 0.8237]]}}, "values": {"formation_energy_eV_per_atom": -2.229, "energy_above_hull_meV_per_atom": 1, "band_gap_eV": 0.0, "states_at_fermi_level_per_eV_per_atom": 0.26, "unenhanced_sommerfeld_coefficient_mJ_per_K2_per_mol_of_atoms": 0.61, "density_g_per_cm3": 5.22, "volume_Å3_per_atom": 21.96, "magnetic_order_without_the_4f_moments_of_Tb": "antiferromagnetic", "kind_of_order_is_decided_in_this_method": false, "net_moment_without_the_4f_moments_of_Tb_μB_per_formula_unit": 0.0, "dimensions_of_bonding": 3, "is_polar": false, "nearest_neighbours_Å": {"Li–S": 2.47, "Tb–S": 2.72, "Eu–S": 2.94}, "neighbours": {"Li": "5 S at 2.47 to 2.90 Å [distorted LiS₅ trigonal bipyramid]", "Eu": "7 S at 2.94 to 3.11 Å", "Tb": "6 S (3 at 2.72, 1 at 2.75 and 2 at 2.76 Å) [TbS₆ octahedron, angles 86 to 94°]", "S1": "2 Li at 2.47 Å (180° apart) and 4 Eu at 2.94 Å", "S2": "4 Li at 2.55 Å and 2 Tb at 2.72 Å", "S3": "1 Li at 2.72 Å, 3 Tb (1 at 2.75 and 2 at 2.76 Å) and 2 Eu at 3.02 Å", "S4": "2 Tb at 2.72 Å, 1 Li at 2.90 Å and 3 Eu (2 at 3.00 and 1 at 3.11 Å)"}, "shortest_distances_of_other_pairs_Å": {"Li–Li": 3.26, "Li–Tb": 3.71, "Li–Eu": 3.84, "Eu–Eu": 3.93, "Tb–Tb": 3.93}, "lowest_mixture_of_other_formulas": [{"formula": "LiTbS2", "space_group": "R-3m", "share_of_atoms": 0.667, "formation_energy_eV_per_atom": -2.118, "structure_is_from": "the Materials Project"}, {"formula": "EuS", "space_group": "Fm-3m", "share_of_atoms": 0.333, "formation_energy_eV_per_atom": -2.456, "structure_is_from": "the Materials Project"}], "energy_above_that_mixture_meV_per_atom": 1}, "notes_on_the_results": {"notes": ["The states at the Fermi level are averaged over about 0.1 eV. Its bands overlap so little that this average may be what gives it most of them, so they and the Sommerfeld coefficient are only rough.", "Through its 5 S, Li shares edges with 1 Li, 4 Eu and 4 Tb, and corners with 5 Li (Li–S–Li 101 to 180°), 1 Eu and 1 Tb. Through its 7 S, Eu shares faces with 2 Eu, edges with 4 Li, 3 Eu and 4 Tb, and corners with 1 Li, 2 Eu and 4 Tb. Through its 6 S, Tb shares edges with 4 Li, 4 Eu and 4 Tb, and corners with 1 Li, 4 Eu and 1 Tb (Tb–S–Tb 180°).", "The formation energy is relative to bcc Li, distorted bcc Eu (antiferromagnetic in r²SCAN), hcp Tb (taken without spin, though weak 5d moments would lower that metal by about 20 meV per atom in r²SCAN with 4f frozen) and orthorhombic S₈.", "Holding 4f in the core leaves false steps in formation energy from one lanthanide to the next. The energy above the hull mostly cancels these steps. r²SCAN can make the volume of a compound of divalent Eu 5% too small. A frozen 4f shell overstates the lanthanides' contraction.", "The magnetic order is undecided, since the lowest states are too close to rank with confidence.", "It has no gap, as the valence and conduction bands overlap, by at least 0.03 eV. r²SCAN puts europium's filled 4f states too high, which often closes a gap. In that functional the crystal's electrons nearly fill whole bands, so the real one may well be a semiconductor."]}, "run_times": {"relaxation_and_ground_state": ["The learned potential PET-OMat, first guess at the structure, which DFT may not use (12 atoms): 7 s on 4 vCPUs (AMD EPYC).", "Our DFT code, r²SCAN single point (12 atoms, 36 k-points, spin-polarised): 23 s on 4 vCPUs (Intel Xeon).", "Our DFT code, r²SCAN single point, 16 runs (spin-polarised): from 7 s (12 atoms, 162 k-points, light settings) to 39 s (24 atoms, 72 k-points, light settings) on 16 vCPUs, summing to 4.9 min.", "Our DFT code, r²SCAN relaxation (12 atoms, 160 k-points, spin-polarised, 7 steps): 15 s on 16 vCPUs (AMD EPYC).", "Our DFT code, r²SCAN single point with band energies, 2 runs (24 atoms, 216 k-points, spin-polarised): 1.8 min (bands at 22 k-points) and 2.1 min (bands at 131 k-points) on 16 vCPUs (Intel Xeon).", "Together these used 2.5 vCPU-hours."]}}